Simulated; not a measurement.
{"formula": "AsP", "space_group": "P2/m", "property": "optical response and colour of a metal", "method": {"name": "r²SCAN+rVV10", "program": "dft", "known_error": "In our tests on 21 metals, its reflectance near 633 nm missed the measured one by 4 percentage points in the median, but by 19 to 28 in copper, TiN and AuAl₂, and in an earlier test by 38 in VN."}, "notes": ["The spectrum is that of independent particles, without local fields or spin–orbit coupling. The free electrons' damping isn't calculated, but taken as 0.1 eV. The transitions between bands are smeared by 0.1 eV, and their lifetimes, which would smooth peaks and dips, are left out.", "A reflectance is a flat surface's at normal incidence, and the colour is that of its mirror reflection in daylight. They and ε are means over polarisations. The film is free-standing and has that mean ε, and the sunlight is AM1.5G. The sphere is far smaller than the wavelength, and a value for a range is a mean over photon energy.", "Local fields would change ε most for light polarised perpendicular to its layers."], "caution": "The crystal's structure or ground state is in some doubt; see the notes after the results.", "structure": {"cell": {"a": 4.522, "b": 3.48, "c": 5.783, "beta": 105.17}, "sites": [["As", "2m", 0.02, 0, 0.2851], ["P", "2n", 0.3767, 0.5, 0.3072]], "relaxed_in": "r²SCAN+rVV10", "starting_structure": "a calculated one from the Alexandria database"}, "values": {"unscreened_plasma_energy_of_free_electrons_eV": null, "polarisation_of_plasmon_and_onset": "none, as they are those of the mean ε", "lowest_plasmon_eV": null, "interband_onset_eV": null, "reflectance_percent": {"450 nm": 44, "550 nm": 40, "633 nm": 42, "650 nm": 42}, "permittivity_at_633_nm": {"ε1": 15, "ε2": 9.9}, "interband_ε2": {"0.5 eV": 6.4, "0.75 eV": 4.2, "1 eV": 3.2, "1.25 eV": 3.3, "1.5 eV": 5.1, "2 eV": 9.6, "3 eV": 16, "5 eV": 16}, "colour_CIELAB": {"L*": 70, "a*": 2, "b*": -3, "C*": 4}, "sunlight_absorbed_by_an_opaque_piece_percent": 60, "daylight_through_a_10_nm_film_percent": 35, "width_of_hyperbolic_range_eV": 0.0, "absorption_of_a_small_sphere_in_water_um2_per_um3": {"400 to 700 nm": 6.6, "700 to 1350 nm": 1.6}, "mean_interband_ε2_from_800_to_2500_nm": 4.1}, "ground_state": {"method": "r²SCAN+rVV10", "program": "dft", "energy_above_hull_meV_per_atom": 37, "magnetic_order": "none"}, "notes_on_the_results": {"notes": ["In this method it is a semimetal, whose few free carriers depend on how the Fermi level is smeared. Their plasma energy comes out about 1.0 eV (1.5 at 31° from c, 0.7 at 46° from a and 0.4 along b), which is too rough to count as a value, and the plasmon gets none either.", "Up to 8 eV, the mean ε₂ of the transitions between bands has a local peak of 20 at 4.5 eV. It is already over 1 at 0.3 eV, the lowest energy that is looked at, so no onset is given.", "At 633 nm, by axis, ε is 11 + 18i at 23° from c, 14 + 7.8i at 39° from a and 21 + 4.3i along b. Depending on the polarisation, the reflectance runs from 36 to 48%, a contrast of 12 points.", "The absorption of a small sphere of it in water has no strong, clear peak between 0.5 and 5 eV, but rises to 31 μm² per μm³ by 5 eV. The sphere's plasmon needs ε₁ near −3.5 and a small ε₂.", "From 4.46 eV to 5.19 eV, ε₁ is negative for one polarisation and positive for another. But to count as hyperbolic it has to be larger in size than ε₂ in both, and no such range is 0.05 eV wide. Within that stretch it comes nearest at 4.80 eV, where ε is −7.7 + 18i along b and 7.3 + 15i at 25° from c.", "The remaining notes are on the crystal's structure and ground state.", "Another structure of this formula, one from the Materials Project in space group C2/m, lies 12 meV per atom below the crystal.", "The ground state's bands, in r²SCAN+rVV10, touch or overlap only slightly, and that functional can close a real gap."]}, "run_times": {"this_property": ["r²SCAN+rVV10 single point with independent-particle optics (4 atoms, 336 k-points, 168-point k-mesh for the optics, 47 bands, k·p interpolation between the k-points): 29 s on 4 vCPUs (AMD EPYC)."]}}